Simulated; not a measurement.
{"formula": "Am2ON", "space_group": "R-3m", "property": "electric field gradients and quadrupole couplings", "method": {"name": "r²SCAN", "program": "dft", "known_error": "In our tests on 74 crystals, none a known magnet or with a U, 83 quadrupole couplings lay typically 10% from the measured ones, but small ones can be far off, and in four salts with nearly degenerate d orbitals Fe's Mössbauer splittings were mostly 1.6 to 3 times too large."}, "notes": ["The gradients are for atoms at rest. Vzz is the tensor's principal value of largest size. A coupling is the size of eQVzz/h, for the isotope's tabulated quadrupole moment Q (Stone, IAEA, INDC(NDS)-0833, 2021).", "Spin–orbit coupling is left out, which can move the gradients at and beside Am. In our tests it moved some heavy elements' by next to nothing, and Bi's in Bi₂Se₃ by over half.", "The gradients are those of the magnetic state, whose order, uneven filling of the orbitals or slight distortion can give a site a gradient or an asymmetry that the structure's symmetry forbids. Where it makes a site's atoms differ, the largest is given. An NQR line leaves out the hyperfine field of that order, which would split it.", "The remaining notes are on the crystal's structure and ground state.", "Nearly all the compounds of Am from which the hull is built are copies of like elements' compounds, so a missing competing phase is likelier than usual.", "A partly filled 5f shell has several states in r²SCAN, and a calculation can end in one that is up to 0.1 eV per atom above the lowest, with another gap and another ranking of the magnetic orders. In our tests, r²SCAN's volumes for metals with moments on americium ran from 4 to 15% too large. In our tests against measurement, r²SCAN bound trivalent americium too weakly, by about 0.8 eV for each Am atom, and tetravalent by 0.4. So it can make americium divalent where it really isn't.", "The ground state's moments on americium are the spins alone, without the orbital moments that spin–orbit coupling brings. In trivalent americium, the usual kind, the orbital moment cancels the spin, so americium may really have no moment.", "DFT can miss strong correlation in the 5f bands of americium, so the real states at the Fermi level may be quite different.", "r²SCAN can give a metal moments that are too large, or that the real one lacks, and can choose the wrong order."], "caution": "Some of these results are doubtful; see the notes after them.", "values": {"sites": {"Am": {"Vzz_1e21_V_per_m2": null}, "O": {"Vzz_1e21_V_per_m2": 0.01}, "N": {"Vzz_1e21_V_per_m2": -0.24, "asymmetry": 0.0, "Vzz_axis": "along c", "isotope": "14N", "quadrupole_coupling_size_MHz": 0.12, "highest_NQR_line_MHz": 0.09}}}, "structure": {"cell": {"a": 3.557, "c": 17.472}, "sites": [["Am", "6c", 0, 0, 0.2484], ["O", "3a", 0, 0, 0], ["N", "3b", 0, 0, 0.5]], "relaxed_in": "r²SCAN", "starting_structure": "a guess, made by putting other elements into another crystal's structure, with its cell estimated from like compounds, by learned potentials and a fit to DFT's volumes"}, "ground_state": {"method": "r²SCAN", "program": "dft", "energy_above_hull_meV_per_atom": 0, "magnetic_order": "ferromagnetic"}, "notes_on_the_results": {"notes": ["In 10²¹ V/m², Vzz comes out as +1.99 (asymmetry 0.00) at Am. That isn't given as a value, since the f shell may be partly filled, and this calculation can't be relied on for which of its orbitals are filled.", "By Löwdin's projections, N's p orbital along the axis of Vzz holds 1.35 electrons, and the two across it 1.33 each on average. These counts move charge from anions to cations, so they compare only between sites with like neighbours, and to about 0.03 electron. In our tests an imbalance of under 0.2 electron followed the gradient poorly.", "At O, a coarser mesh of k-points may change the gradient by up to a quarter, or by 0.04 × 10²¹ V/m² where it is small.", "At O the asymmetry comes out as 0.00, and 17O's coupling and highest NQR line as 0.0083 and 0.0025 MHz. Only Vzz is given as a value, and it shows only that the gradient is near zero, since in a metal so small a one may be mostly the k-mesh's noise.", "The remaining notes are on the crystal's structure and ground state.", "Spin–orbit coupling takes the ground state's density of states at the Fermi level from 0.62 to 1.12 per eV per atom. So large a change may come from a sharp peak, and is then unreliable."]}, "run_times": {"this_property": ["r²SCAN single point with electric field gradients, 2 runs (4 atoms, spin-polarised): 66 s (6,912 k-points) and 2.6 min (16,384 k-points) on 16 vCPUs (Intel Xeon).", "r²SCAN single point (4 atoms, 4,000 k-points, spin-polarised): 40 s on 16 vCPUs (Intel Xeon).", "Together these used 70 vCPU-minutes."]}}